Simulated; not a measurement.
{"material": "amorphous W₅₀B₄₀Ta₁₀", "nominal_atomic_percent": {"B": 40.0, "Ta": 10.0, "W": 50.0}, "how_its_cells_were_made": "The learned potential PET-MAD-S 1.6 cooled 6 melts of about 100 atoms (starting temperature 4500 K) at 120 K/ps, with its pressure corrected to DFT's, to 45% of their starting temperature, and then to 300 K in a few ps. VASP, in r²SCAN at one k-point, without spin, then relaxed each glass's atoms and volume at 0 K. So fast a quench leaves more disorder than a real glass has, and the composition may really crystallise or unmix.", "cell": "Number 4 of 6. One cell's values scatter about the glass's.", "atoms_in_the_cell": {"B": 40, "Ta": 10, "W": 50}, "structure": {"method": "A learned potential's quench, relaxed in r²SCAN by VASP.", "cubic_cell_side_angstrom": 10.715, "positions_angstrom": {"B": [[0.25, 5.68, 9.57], [10.49, 10.1, 9.43], [3.61, 6.98, 10.59], [4.96, 10.36, 3.77], [1.57, 2.58, 4.73], [0.28, 10.45, 2.92], [1.4, 10.66, 8.74], [4.67, 2.86, 9.56], [3.69, 7.1, 7.36], [1.58, 0.01, 1.55], [2.23, 3.55, 3.42], [2.97, 5.84, 6.44], [6.3, 7.18, 3.72], [0.48, 3.84, 3.63], [1.91, 0.27, 7.1], [5.32, 2.84, 0.51], [6.73, 0.14, 4.02], [2.97, 9.89, 4.0], [7.69, 3.0, 5.14], [7.77, 0.4, 0.98], [4.66, 5.63, 3.63], [10.37, 7.72, 1.42], [8.55, 3.56, 9.75], [8.27, 7.61, 8.53], [8.75, 8.21, 0.96], [4.03, 10.4, 9.96], [3.77, 2.02, 6.11], [9.59, 10.63, 5.44], [2.21, 3.1, 9.62], [3.34, 7.78, 1.4], [0.91, 7.09, 4.44], [10.44, 4.2, 6.95], [9.99, 2.86, 0.67], [1.88, 4.85, 9.53], [5.07, 6.34, 9.85], [7.61, 0.69, 8.28], [5.93, 4.25, 1.21], [4.54, 8.46, 6.69], [8.12, 9.91, 4.61], [7.41, 5.03, 1.47]], "Ta": [[0.48, 9.12, 7.31], [6.1, 7.27, 8.02], [5.69, 2.21, 7.51], [10.06, 2.35, 5.2], [9.93, 8.69, 4.11], [5.41, 6.41, 1.6], [1.28, 3.99, 1.14], [6.88, 9.23, 2.22], [1.87, 9.13, 10.52], [8.71, 0.88, 3.12]], "W": [[0.84, 1.31, 10.41], [2.42, 8.09, 5.5], [5.82, 1.25, 2.22], [8.78, 5.49, 8.26], [7.61, 0.85, 6.02], [3.3, 1.7, 0.62], [7.39, 6.92, 10.53], [9.44, 5.21, 0.37], [0.69, 1.82, 2.55], [8.39, 2.96, 7.52], [8.42, 9.19, 7.02], [10.28, 6.86, 6.31], [1.12, 0.16, 4.98], [3.75, 4.01, 5.27], [3.83, 4.63, 0.06], [5.67, 2.09, 4.71], [8.96, 1.33, 9.96], [5.73, 10.08, 7.95], [1.25, 4.96, 5.41], [10.16, 0.87, 7.57], [4.19, 4.88, 8.11], [10.71, 3.52, 9.09], [1.5, 6.55, 0.54], [9.21, 3.74, 2.74], [4.28, 8.1, 3.52], [3.24, 1.43, 3.69], [7.83, 9.49, 9.86], [1.56, 8.61, 2.7], [6.18, 9.06, 5.35], [9.03, 4.76, 5.26], [10.11, 7.78, 9.68], [8.21, 6.69, 2.64], [3.95, 10.04, 1.71], [6.56, 4.56, 3.75], [4.21, 3.69, 2.51], [4.97, 6.48, 5.55], [1.61, 6.61, 8.08], [3.93, 10.57, 5.93], [6.51, 4.48, 9.63], [7.7, 6.88, 5.48], [9.97, 10.03, 1.04], [5.95, 0.87, 10.22], [1.58, 2.61, 7.07], [5.1, 8.59, 10.46], [7.64, 2.77, 0.96], [3.11, 9.19, 8.16], [3.36, 1.26, 8.58], [2.61, 5.96, 3.12], [6.55, 4.64, 6.63], [10.67, 6.01, 2.93]]}}, "density": {"method": "The volume that VASP's r²SCAN gave after the learned potential's quench.", "known_error": "Against 31 measured amorphous metals it was 3% high on average, and its root-mean-square error in a change was 9%.", "g_per_cm3": 15.4}, "resistivity": {"method": "Calculated by the Kubo–Greenwood formula, in r²SCAN without spin, by our plane-wave PAW DFT code, at 500 eV on a shifted 3×3×3 mesh. The formula's delta function is broadened to a half-width of 0.1 eV at 1/e of its height. The conductivity is averaged over the axes. The structure is VASP's relaxed one, with no thermal motion, so the temperature enters only by the Fermi function. Spin–orbit coupling, localisation beyond the cell, and a real sample's impurities, voids and surfaces are left out.", "known_error": "It narrowly missed our bar on 93 measured amorphous metals with under 40% of Mn, Fe and Co. It was about 10% low on average, and the root-mean-square error of the logarithm was 26% (32% among films), against 53% for one constant. By a split made afterwards, the 71 that are based on transition metals give 21% against 28%, with 83% of clearly different pairs in the right order, where our bar is 85%. All ten that measure over 300 µΩ cm came out at 0.4 to 0.7 of that. Only one of the 93 held nitrogen, and none was a boride or phosphide of an early transition metal.", "cautions": ["Some of these results are doubtful; see the notes after them."], "at_300_k_microohm_cm": 162.0, "at_other_broadenings_microohm_cm": {"0.05 eV": 195.0, "0.2 eV": 164.0, "0.4 eV": 166.0}, "notes_on_the_results": {"cautions": ["Halving or doubling the broadening changes it by over a fifth, so it isn't converged.", "Among the checked alloys that were calculated at 100 to 200 µΩ cm, one constant did as well as this method (22%), so a small difference from another such alloy may not be real."]}}, "density_of_states": {"method": "Our sums over the same levels, in r²SCAN without spin, by our plane-wave PAW DFT code, each broadened by exp(−x²/s²) with s = 0.15 eV, and counting both spins.", "known_error": "It wasn't checked against measurements. A measured Sommerfeld coefficient is larger than the bare one, by the electrons' coupling to vibrations and spins.", "at_the_fermi_level_per_ev_and_atom": 0.41}, "run_times": ["r²SCAN ground state and Kubo–Greenwood sums in our DFT code (100 atoms): 154 s on 16 vCPUs (AMD EPYC)."]}